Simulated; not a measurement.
{"material": "A free film of antipolar orthorhombic (Pbca) ZrO2 with (100) faces, 6 layers of cations thick, at its crystal's own lattice, with 2 × (O replaced by NH) on each face of the cell", "series": ["A free film of antipolar orthorhombic (Pbca) ZrO2 with (100) faces, 6 layers of cations thick, at its crystal's own lattice, with both faces ended alike. What changes is the ending.", "A free film of ZrO2 with faces that come from the fluorite cube's {100}, 6 layers of cations thick, at its crystal's own lattice, with 2 × (O replaced by NH) on each face of the cell. What changes is the phase and its face.", "A free film of a compound in the phase antipolar orthorhombic (Pbca) with (100) faces, 6 layers of cations thick, at its crystal's own lattice, with 2 × (O replaced by NH) on each face of the cell. What changes is the compound.", "A free film of antipolar orthorhombic (Pbca) ZrO2 with (100) faces, 6 layers of cations thick, at its crystal's own lattice, with n × (O replaced by NH) on each face of the cell. What changes is the number n."], "method": "Plane-wave PAW DFT in VASP 6.6.1, with static nuclei and a 600 eV cutoff, on a neutral periodic film of Zr12O20N4H4 with 14 Å of vacuum and a dipole correction. It was cut from the crystal's r²SCAN+rVV10 structure (indexed on a cell of 10.068, 5.263 and 5.085 Å at 90.0°, 90.0° and 90.0°), with a face of 5.085 × 5.263 Å at 90.0°. Energies are on a 2×2 k-mesh that is shifted off Γ. Levels are on a 2×2 one with Γ, which can miss a band's edge, and so are HSE06's energies, as differences from r²SCAN+rVV10's. One-shot HSE06 is HSE06's energy and levels on r²SCAN+rVV10's orbitals, without self-consistency. There is no vibrational energy, substrate or electrode. The learned potential PET-MAD, with an electrostatic term of ours, relaxed 663 arrangements of a face on 1 cut of the crystal, with the inside held, and then 48 whole films. With its steps, r²SCAN+rVV10 relaxed 4 structures, and this is the lowest that keeps the phase. The others ended +0.07, +0.13 and +0.14 eV from it. No larger cell was searched, and no other phase unless the film fell into it. Every atom was free, with no symmetry. The other functionals' values are single points on that structure and on its crystal's. By our own marks, a film keeps its phase if at most a twentieth of its middle layers' bonds break, as few are new, and as vectors they lie within 0.35 Å of the crystal's on average. A bond that moves by over 1.2 Å counts as broken.", "known_errors": ["We have no measured energy for this sort of ending.", "The crystals' ionisation energies in HSE06, one-shot or self-consistent, against 9 from photoemission on oxides and GaN: 7% off on average (our mark is 10%), and 3 are too large in size; the changes between them are 71% off (mark 50%), and 24 of 27 go the right way. This missed our marks.", "A search with twice the effort, from another seed, found a lower form, by over 0.02 J/m², in 3 of 34 films with an ending or moved ions that keep their phase. The largest gain was 0.09 J/m², or 8% of their mean surface energy.", "The records give the forms so found, but a film with no such start may have missed as much.", "With hydrogen on the faces, the levels depend on which of several nearly tied arrangements is lowest. In 33 of our first 94 watered films with several forms, those within 0.1 eV of each other differed by over 0.5 eV in the vacuum's step, and by up to 1.9 eV, or 30% of an ionisation energy.", "In PBEsol, Quantum ESPRESSO's energies for each area differ from VASP's by 1.1% on average, in 82 of our bare films.", "On average over the 319 of our bare ZrO2 films that had both, one-shot HSE06 differs from self-consistent HSE06 by 0.2% in the energy for each area, +0.05 eV (+0.6%) in the ionisation energy and +0.12 eV (+2.4%) in the gap."], "doubts": ["Some of these results are doubtful; see the notes after them."], "thickness_at_the_crystal's_density_nm": 1.51, "r²SCAN+rVV10_phase": "Of the 40 bonds that its middle has as cut, it has broken 0, and it has made 0 new. As vectors they lie 0.03 Å from the crystal's. The coordination there is 6.9. So it keeps its phase.", "energies": {"about": "The film's energy over that of its crystal and the gases, for the area of its two faces, so it's their mean. The cell takes up 4 NH3 and gives off 4 H2O, as free molecules at 0 K.", "surface_energy_J_per_m2": {"r²SCAN+rVV10": 3.223, "r²SCAN": 3.019, "PBEsol": 2.684, "LDA": 2.878, "one-shot HSE06": 2.761, "HSE06": 2.758, "spread_as_percent_of_the_main_value": 17}, "the_compound's_usual_phase": "monoclinic (P2₁/c)", "the_film's_energy_over_that_phase's_crystal_and_the_gases_meV_per_cation": {"r²SCAN+rVV10": 918.3, "r²SCAN": 880.2, "PBEsol": 788.3, "LDA": 827.7, "one-shot HSE06": 823.0, "HSE06": 823.0}, "its_own_crystal's_part_of_that_meV_per_cation": {"r²SCAN+rVV10": 21.0, "r²SCAN": 39.8, "PBEsol": 41.0, "LDA": 26.4, "one-shot HSE06": 54.5, "HSE06": 55.1}, "coverage": "7.47 × (O replaced by NH) per nm²", "energy_of_the_change_from_the_bare_film_eV": {"for": "each (O replaced by NH)", "r²SCAN+rVV10": 0.923, "r²SCAN": 0.953, "PBEsol": 0.8, "LDA": 0.776, "one-shot HSE06": 0.84, "HSE06": 0.841, "methods_agree_on_the_sign": "yes"}}, "r²SCAN+rVV10_stress": {"about": "The film's stress beyond its crystal's, as the mean of its two faces. It's positive where a face would shrink, and x is along the cell's first axis.", "surface_stress_N_per_m": {"xx": -5.62, "yy": -1.19, "xy": 0.0}}, "levels_eV": {"the_top's_vacuum_over_the_bottom's": {"r²SCAN+rVV10": 0.0, "r²SCAN": 0.0, "PBEsol": 0.0, "LDA": 0.0, "HSE06": 0.0}, "about_the_edges": "Against the vacuum beside each face. The film's own edges are its last filled and first empty levels, wherever in the film they lie. The crystal's edges are those of the bulk, placed by the mean potential at the middle layers' cations, so they leave out surface states and confinement.", "the_film's_own_edges": {"r²SCAN+rVV10": {"top": {"ionisation_energy": 5.61, "electron_affinity": 1.95}, "bottom": {"ionisation_energy": 5.61, "electron_affinity": 1.94}, "gap": 3.67}, "one-shot HSE06": {"top": {"ionisation_energy": 6.25, "electron_affinity": 1.57}, "bottom": {"ionisation_energy": 6.24, "electron_affinity": 1.57}, "gap": 4.67}, "HSE06": {"top": {"ionisation_energy": 6.21, "electron_affinity": 1.6}, "bottom": {"ionisation_energy": 6.21, "electron_affinity": 1.6}, "gap": 4.61}}, "the_crystal's_edges": {"r²SCAN+rVV10": {"top": {"ionisation_energy": 6.3, "electron_affinity": 1.95}, "bottom": {"ionisation_energy": 6.3, "electron_affinity": 1.94}, "gap": 4.35}, "one-shot HSE06": {"top": {"ionisation_energy": 7.05, "electron_affinity": 1.48}, "bottom": {"ionisation_energy": 7.05, "electron_affinity": 1.48}, "gap": 5.57}, "HSE06": {"top": {"ionisation_energy": 6.99, "electron_affinity": 1.5}, "bottom": {"ionisation_energy": 6.98, "electron_affinity": 1.5}, "gap": 5.48}}, "change_in_the_crystal's_ionisation_energy_from_the_bare_film_as_the_faces'_mean": {"r²SCAN+rVV10": -1.47, "one-shot HSE06": -1.47, "HSE06": -1.54, "methods_agree_on_the_sign": "yes"}}, "r²SCAN+rVV10_structure": {"about": "Coordinations are Hoppe's effective ones, with their weighted bond lengths. An anion's charge is Bader's, with its hydrogens'. A face's anions are those down to 1.2 Å under its outer layer of cations.", "space_group_within_0.05_A": "P2_1", "its_cut_leaves_two_like_faces": true, "the_crystal": {"coordination": 6.8, "bond_A": 2.151, "bader_charge_e": 2.68, "anions": ["8 O on 3 cations at 2.12 Å, -1.33 e", "8 O on 4 cations at 2.19 Å, -1.35 e"]}, "layers_of_cations_from_the_top": {"coordination": [5.7, 6.7, 6.9, 6.9, 6.7, 5.7], "bond_A": [2.111, 2.157, 2.152, 2.152, 2.157, 2.111], "bader_charge_e": [2.52, 2.63, 2.68, 2.68, 2.63, 2.52]}, "spacings_between_them_A": [2.196, 2.702, 2.32, 2.702, 2.196], "their_changes_from_the_crystal's_percent": [-5.6, -0.3, -0.2, -0.3, -5.6], "each_face's_anions_and_any_foreign_ones_inside": {"top": ["1 NH2 on 2 cations at 2.29 Å, -0.62 e", "1 O on 2 cations at 2.01 Å, -1.28 e", "2 O on 4 cations at 2.22 Å, -1.38 e"], "bottom": ["1 NH2 on 2 cations at 2.29 Å, -0.62 e", "1 O on 2 cations at 2.01 Å, -1.28 e", "2 O on 4 cations at 2.22 Å, -1.38 e"], "inside": ["2 N on 4 cations at 2.11 Å, -1.64 e"]}, "cell_A": [[5.085, 0.0, 0.0], [0.0, 5.263, 0.0], [0.0, 0.0, 30.6]], "fractional_positions": {"H": "0.3913 0.2002 0.7706; 0.6794 0.3436 0.7664; 0.8207 0.8428 0.2334; 0.1090 0.6996 0.2294", "N": "0.5242 0.2743 0.7494; 0.5009 0.2420 0.6579; 0.9985 0.7419 0.3421; 0.9755 0.7735 0.2505", "O": "0.0283 0.2109 0.7356; 0.4958 0.7525 0.6768; 0.9954 0.7298 0.6740; 0.0002 0.2460 0.6528; 0.8632 0.8737 0.5961; 0.3672 0.6203 0.5959; 0.3649 0.1187 0.5684; 0.8648 0.3743 0.5679; 0.5010 0.7338 0.5077; 0.0017 0.7568 0.5076; 0.4977 0.2568 0.4923; 0.9984 0.2337 0.4922; 0.6346 0.8742 0.4320; 0.1345 0.6187 0.4315; 0.1322 0.1202 0.4040; 0.6361 0.3736 0.4038; 0.4992 0.7459 0.3471; 0.5040 0.2299 0.3259; 0.0035 0.2524 0.3231; 0.4714 0.7113 0.2643", "Zr": "0.2518 0.4378 0.6981; 0.7565 0.0458 0.6977; 0.2544 0.9583 0.6265; 0.7420 0.5281 0.6258; 0.7463 0.0295 0.5381; 0.2452 0.4600 0.5376; 0.2542 0.9600 0.4623; 0.7531 0.5295 0.4618; 0.7574 0.0281 0.3741; 0.2449 0.4583 0.3734; 0.7429 0.5457 0.3022; 0.2476 0.9378 0.3018"}}, "notes_on_the_results": {"doubts": ["The bare film that its change counts from is only metastable, 0.33 J/m² over one that has left the phase, in r²SCAN+rVV10."]}, "run_times": ["a crystal's r²SCAN+rVV10 relaxation in VASP, with steps from PET-MAD, 2 runs (12 to 24 atoms): 274 to 554 s each on 16 vCPUs (AMD EPYC).", "a search of the faces with the learned potential PET-MAD, 5 runs (36 to 40 atoms): 147 to 404 s each on 16 vCPUs (AMD EPYC, Intel Xeon).", "a film's r²SCAN+rVV10 relaxation in VASP, with steps from PET-MAD, 8 runs (36 to 40 atoms): 351 to 1,278 s each on 16 vCPUs (AMD EPYC, Intel Xeon).", "relaxations with the learned potential PET-MAD, 7 runs (36 to 40 atoms): 26 to 71 s each on 8 vCPUs (AMD EPYC, Intel Xeon).", "a film's single points in VASP, in r²SCAN+rVV10, r²SCAN, PBEsol and the LDA, with Bader's charges by critic2, 2 runs (36 to 40 atoms): 630 to 702 s each on 16 vCPUs (AMD EPYC, Intel Xeon).", "a film's one-shot HSE06 single point in VASP, after one in r²SCAN+rVV10, 2 runs (36 to 40 atoms): 485 to 522 s each on 16 vCPUs (AMD EPYC).", "a film's HSE06 single point in VASP, after one in r²SCAN+rVV10, 2 runs (36 to 40 atoms): 1,749 to 2,006 s each on 32 vCPUs (AMD EPYC, Intel Xeon).", "a crystal's single points in VASP, in r²SCAN+rVV10, r²SCAN, PBEsol and the LDA, with Bader's charges by critic2 (24 atoms): 333 s on 8 vCPUs (AMD EPYC).", "a crystal's one-shot HSE06 single point in VASP, after one in r²SCAN+rVV10, 2 runs (24 atoms): 216 to 330 s each on 16 vCPUs (AMD EPYC).", "a crystal's HSE06 single point in VASP, after one in r²SCAN+rVV10, 3 runs (12 to 24 atoms): 1,148 to 4,087 s each on 32 vCPUs (AMD EPYC).", "a crystal's single points in VASP, in r²SCAN+rVV10, r²SCAN, PBEsol and the LDA, with Bader's charges by critic2, 2 runs (12 to 24 atoms): 179 to 523 s each on 16 vCPUs (AMD EPYC).", "a crystal's one-shot HSE06 single point in VASP, after one in r²SCAN+rVV10 (12 atoms): 197 s on 8 vCPUs (AMD EPYC).", "a molecule's r²SCAN+rVV10 relaxation in VASP, and its single points in the other functionals, 2 runs (3 to 4 atoms): 344 to 457 s each on 16 vCPUs (AMD EPYC, Intel Xeon)."]}